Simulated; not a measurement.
{"formula": "MnSb2F12", "space_group": "P-1", "property": "Bader charges", "method": {"name": "r²SCAN+U+rVV10 (U = 1.7 eV on Mn), with Bader's analysis of the density", "program": "our DFT code", "known_error": "In our tests on over 100 crystals, our DFT code's and VASP's mean charges of an element differed by 0.01 e in the median, and by about 0.3 e at most, in perchlorates, where our DFT code's match a calculation with all the electrons."}, "notes": ["Sites are numbered by element in the order of the structure's list, and are given only where an element's atoms differ by 0.05 e or more.", "A Bader charge is not an oxidation state: in a salt it's usually smaller, and in an alloy it also counts how the atoms share the space.", "Our own script averages the atoms' charges, and gives any maximum of the density on a bond between two like atoms of a non-metal or metalloid to those atoms.", "The values leave out spin–orbit coupling.", "The remaining notes are on the crystal's structure and ground state.", "A crystal with this formula and space group has been made, but this one began from another, predicted structure, and needn't have the same arrangement of atoms.", "In our tests on five chlorides and bromides, the gap in r²SCAN with a U was up to 1.5 eV too narrow. We have tested no fluoride, whose gap may be several eV too narrow.", "r²SCAN+U+rVV10 can choose the wrong magnetic order, or give one to a crystal that really has none."], "structure": {"cell": {"a": 5.007, "b": 5.01, "c": 9.334, "alpha": 79.96, "beta": 84.71, "gamma": 60.21}, "sites": [["Mn", "1a", 0, 0, 0], ["Sb", "2i", 0.3294, 0.2485, 0.2698], ["F", "2i", -0.0053, 0.7796, 0.6302], ["F", "2i", 0.0395, 0.5945, 0.1323], ["F", "2i", 0.3205, -0.0011, 0.1328], ["F", "2i", 0.3348, 0.535, 0.369], ["F", "2i", 0.3643, 0.7205, 0.8674], ["F", "2i", 0.3528, 0.1071, 0.6304]], "relaxed_in": "r²SCAN+U+rVV10 (U = 1.7 eV on Mn)", "starting_structure": "a calculated one from the Alexandria database"}, "values": {"mean_charges_e": {"Mn": 1.71, "Sb": 3.39, "F": -0.71}, "charges_of_unlike_sites_e": {"F1": -0.67, "F2": -0.75, "F3": -0.75, "F4": -0.67, "F5": -0.75, "F6": -0.68}, "mean_basin_volumes_Å3": {"Mn": 9.9, "Sb": 8.3, "F": 14.5}}, "ground_state": {"method": "r²SCAN+U+rVV10", "program": "our DFT code", "energy_above_hull_meV_per_atom": 0, "magnetic_order": "antiferromagnetic"}, "run_times": {"this_property": ["Our DFT code, r²SCAN+U+rVV10 single point with Bader charges (30 atoms, 112 k-points, spin-polarised): 79 s on 16 vCPUs (AMD EPYC)."]}}